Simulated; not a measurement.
{"step": "Si2H6* → 2 SiH3*", "covered_by": "iPr-amd*, 2 in the cell, or 1.3 a nm²", "abbreviations": {"iPr-amd": "N,N'-diisopropylacetamidinate, C8H17N2"}, "face": "CoSi₂(111)", "about": "Part of a network of reactions for the thermal atomic layer deposition of CoSi2 on itself. The slab was cut from the crystal at rev-vdW-DF2's lattice (a = 5.349 Å), and is 10.7 Å thick, with its lowest 50% of atoms held and Si outermost. In rev-vdW-DF2 it had the lowest surface energy of 18 endings of 9 low-index faces that aren't polar, each in its smallest cell, at chemical potentials midway between those of the film's equilibria with its two neighbouring solids. In rev-vdW-DF2's tests of this slab with Cl, CO and an adatom, a finer k-mesh than the energies' moved an energy of adsorption by up to 0.02 eV (1.6%), a wider cell (where the site was the same) by 0.01 eV (1.2%), and more held layers by 0.09 eV (7.5%), where the percentages are of those energies' mean size.", "method": "Plane-wave PAW DFT in our DFT code. rev-vdW-DF2 made the structures and vibrations, from starts that learned potentials proposed, and r²SCAN+rVV10, optB88-vdW and RPBE are single points on those structures. optB88-vdW is close kin to rev-vdW-DF2, so their agreement shows little. RPBE has no dispersion, so it binds large fragments too weakly, to the slab and to each other. A star marks what is adsorbed. Energies are electronic, with no zero-point energy unless they say so. PET-MAD ran with D3 dispersion. The slab is Co48Si96, with its lowest 72 atoms held, in a cell of 1.49 nm² by 30 Å, with a dipole correction. Its k-mesh is 2×2 shifted for structures and 3×3 shifted for energies, which are extrapolated from a Gaussian smearing of 0.2 eV. Each energy had a search for lower electronic states. rev-vdW-DF2's also tested for a magnet, and the other methods have spin only where it found one. In a bond or a structure the slab's atoms are marked (s) and the layer's (l), and z is from the slab's highest atom under the layer alone. Atoms count as bonded within 1.22 times the sum of their covalent radii plus 0.1 Å, and hollows of different stacking aren't told apart. Wavenumbers are with the slab held still, so by the reduced mass the stretch of a bond to one of its atoms is too low, by up to about half where that atom is much the lighter. The layer is held still too, so the stretch of a heavy atom's bond to one of its light atoms can be several times too low. The layer's copies are spectators, and whatever the equation names is added to them. Every structure has that same count, which stay whole on the slab but are arranged anew, and its energy is taken against the layer alone, as its own search arranged it, which needn't be the lowest way. What is added can squeeze the spectators into the rest of a small cell, which can cost more than on a wide face at this coverage. Only a metal atom that is added, bare or in a complex, may bond to spectators, and not if one of its ligands is their like. Any other bond to one counts as another species, and so as another step. Whether such a layer would form, or last at a process's temperature, isn't tested here. Each reactant and product is at its lowest found, in a cell of its own with the whole layer. But Si2H6* was sought by landing the free molecule, so a lower form may lie behind a barrier. A path may pass through such a form, and the values still count from the given one.", "the_layer_alone_in_rev-vdW-DF2": {"copies_by_their_bonds": {"N to 1 Co; N to 1 Si": 2}}, "search": "The learned potential PET-MAD began 18 scans and 40 guesses with the bonds half made, tried tops in 112 further arrangements of the spectators, and refined the lowest. DFT tried 1 of its lowest paths, and a lower one may exist. Moves between sites, of the spectators too, are taken to be faster than the step.", "known_errors": ["Against 15 barriers of small molecules on Ru, Rh, Ir and NiAl, derived from measurements (three are those of functionals that match molecular beams, one of them RPBE), the mean absolute error was 0.41 eV (46% of the mean size) in rev-vdW-DF2, 0.50 (55%) in r²SCAN+rVV10, 0.35 (39%) in optB88-vdW and 0.16 (18%) in RPBE. On average rev-vdW-DF2 put the 7 from the gas 0.56 eV (77%) too low, the 5 splittings on the surface 0.29 eV (31%) too low and the 3 recombinations 0.28 eV (22%) too high. In rev-vdW-DF2, 29 differences between them of over 0.2 eV (0.87 on average) were 58% off, and 86% had the right sign. So rev-vdW-DF2 missed our pass mark (0.2 eV and 25%, with differences under 50% off and 85% right in sign). RPBE met it. Trends between faces are barely tested. No measured case had a halogen, a precursor or a large ligand, or was on Mo or a silicide.", "That check is of clean faces. Among spectators only two values were checked, water's binding among O on Ru and CO's barrier to burning among O on Rh (with 0.44 of a layer, against the measured 0.5), and the mean absolute error was 0.18 eV (20% of the mean size) in rev-vdW-DF2, 0.33 (37%) in r²SCAN+rVV10, 0.18 (21%) in optB88-vdW and 0.27 (30%) in RPBE. These are too few for a pass.", "A lower arrangement may exist. A fragment that is no step's reactant has seldom had such a start.", "Of 161 random states and tops on covered faces, a search twice as long from another seed found one lower by over 0.1 eV for 29 (18%), by 1.12 eV at most, and only a higher one for 25. It found one for 1 of the 2 that had none.", "In 14 random cases with no spin in the narrower cells, VASP's r²SCAN+rVV10 gave the saddles' heights over their two ends within 0.008 eV of this program's on average (1.0% of their mean size), and 0.04 eV at worst."], "outcome": "The top is a saddle that was converged on DFT's forces, with a negative curvature along its mode. DFT relaxations from its two sides gave the structures before and after it. Those could stop at 0.05 eV/Å, so either may be a shelf and no true minimum.", "top_above_the_reactants_eV": {"covered": {"rev-vdW-DF2": 1.04, "r²SCAN+rVV10": 0.92, "optB88-vdW": 1.21, "RPBE": 2.17, "range": "1.25 eV, 94% of their mean size (0.29 eV without RPBE)"}, "clean": {"rev-vdW-DF2": 0.75, "r²SCAN+rVV10": 0.72, "optB88-vdW": 0.87, "RPBE": 0.98}}, "top_above_the_free_molecule_eV": {"covered": {"rev-vdW-DF2": 0.71, "r²SCAN+rVV10": 0.62, "optB88-vdW": 0.76, "RPBE": 2.34, "range": "1.72 eV, 155% of their mean size (0.14 eV without RPBE)", "signs": "agree"}, "clean": {"rev-vdW-DF2": 0.4, "r²SCAN+rVV10": 0.39, "optB88-vdW": 0.44, "RPBE": 1.17}}, "top_above_the_products_eV": {"covered": {"rev-vdW-DF2": 2.26, "r²SCAN+rVV10": 2.62, "optB88-vdW": 2.14, "RPBE": 2.58, "range": "0.48 eV, 20% of their mean size (0.48 eV without RPBE)"}, "clean": {"rev-vdW-DF2": 2.27, "r²SCAN+rVV10": 2.54, "optB88-vdW": 2.19, "RPBE": 2.21}}, "reaction_energy_eV": {"covered": {"rev-vdW-DF2": -1.23, "r²SCAN+rVV10": -1.7, "optB88-vdW": -0.94, "RPBE": -0.41, "range": "1.29 eV, 121% of their mean size (0.76 eV without RPBE)", "signs": "agree"}, "clean": {"rev-vdW-DF2": -1.53, "r²SCAN+rVV10": -1.82, "optB88-vdW": -1.32, "RPBE": -1.23}}, "rise_of_the_top_from_the_clean_face_eV": {"rev-vdW-DF2": 0.31, "r²SCAN+rVV10": 0.23, "optB88-vdW": 0.32, "RPBE": 1.17, "range": "0.94 eV, 185% of their mean size (0.09 eV without RPBE)", "signs": "agree"}, "rates": {"about": "By transition-state theory, at kT/h over the highest in free energy of the top and the two sides, with no tunnelling, diffusion or count of equivalent paths. Where two fragments meet, a constant is per site, and is to be multiplied by both coverages. The adsorbate's atoms vibrate harmonically on a rigid slab, with imaginary modes and those under 50 cm⁻¹ raised to that, which understates the entropy of what is loosely bound. They leave out the layer's own vibrations and the entropy of its arrangements.", "°C": [200, 300, 400], "forward": {"rev-vdW-DF2_zero_point_change_to_the_top_eV": -0.03, "rev-vdW-DF2_prefactor_over_the_top_at_300_°C_per_s": "8.8e+10", "log10_rate_constant_per_s": {"rev-vdW-DF2": [0.2, 2.1, 3.4], "r²SCAN+rVV10": [1.4, 3.1, 4.2], "optB88-vdW": [-1.6, 0.6, 2.1], "RPBE": [-11.8, -7.9, -5.1], "range": [13.2, 11.0, 9.3], "range_without_RPBE": [3.0, 2.5, 2.1]}}, "backward": {"rev-vdW-DF2_zero_point_change_to_the_top_eV": 0.02, "rev-vdW-DF2_prefactor_over_the_top_at_300_°C_per_s": "1.5e+13", "log10_rate_constant_per_s": {"rev-vdW-DF2": [-11.2, -6.9, -3.9], "r²SCAN+rVV10": [-15.0, -10.1, -6.6], "optB88-vdW": [-9.9, -5.8, -3.0], "RPBE": [-14.5, -9.7, -6.2], "range": [5.1, 4.3, 3.6], "range_without_RPBE": [5.1, 4.3, 3.6]}}, "from_the_gas": {"about": "Of an ideal gas that is trapped at every collision, and then either leaves or takes this step, on 15 sites a nm². It assumes a free way to where the path begins, which may be a ready hole in the layer, so the real chance may be orders of magnitude lower.", "collisions_per_site_and_s_at_10_Pa": [10000.0, 9300.0, 8600.0], "log10_chance_per_collision_if_the_way_in_is_free": {"rev-vdW-DF2": [-11.9, -10.5, -9.4], "r²SCAN+rVV10": [-10.9, -9.6, -8.7], "optB88-vdW": [-12.4, -10.9, -9.7], "RPBE": [-29.3, -24.8, -21.6], "range": [18.4, 15.2, 12.9], "range_without_RPBE": [1.5, 1.3, 1.0]}}}, "in_rev-vdW-DF2": {"apart": {"Si2H6*": "it lies clear of the slab", "SiH3*": "Si to 1 Co and 1 Si; H to 1 Si"}, "along_the_path": {"before": {"eV_against_the_top_on_the_structures_mesh": -0.95, "parting_Si1–Si5_Å": 2.34, "bonded": "it lies clear of the slab"}, "top": {"eV_against_the_top_on_the_structures_mesh": 0.0, "parting_Si1–Si5_Å": 2.57, "bonded": "Si to 1 Si (×2)"}, "after": {"eV_against_the_top_on_the_structures_mesh": -1.5, "parting_Si1–Si5_Å": 3.31, "bonded": "Si to 1 Co and 3 Si; Si to 1 Si"}}, "at_the_top": {"bonds_to_the_slab_Å": {"Si1–Si(s)": [2.79], "Si5–Si(s)": [2.48]}, "own_bonds_Å": {"Si1–H2": 1.52, "Si1–H3": 1.5, "Si1–H4": 1.49, "Si1–Si5": 2.57, "Si5–H6": 1.51, "Si5–H7": 1.5, "Si5–H8": 1.52}, "bader_charge_e": -0.18, "bader_charges_e": {"Si1": 1.87, "H2": -0.65, "H3": -0.67, "H4": -0.65, "Si5": 1.86, "H6": -0.64, "H7": -0.66, "H8": -0.65}, "work_function_eV": {"the_layer_alone": 3.42, "with_it": 3.35}, "wavenumbers_cm-1": "187i 55 88 106 150 241 301 381 430 480 514 610 794 823 848 857 924 945 1929 1990 2008 2074 2089 2149", "to_the_nearest_spectators_Å": ["Si5–H(l) 2.69", "Si1–H(l) 3.24"], "structure_Å": "Si1 0.00 0.00 2.47; H2 0.00 -0.45 3.92; H3 -1.29 0.76 2.38; H4 1.19 0.88 2.30; Si5 0.89 -2.39 2.17; H6 1.68 -3.48 1.47; H7 -0.21 -3.03 2.97; H8 1.90 -1.82 3.14; Si(s) 0.42 -1.25 0.01; H(l) 2.19 -4.67 2.76; H(l) -3.02 -1.14 2.19"}}, "notes": ["Some of the clean face's values are from a cell of another width.", "In RPBE the reactant lies above the free molecule at this structure, so barriers and rates from that state mean little there."], "run_times": ["a search for a fragment's layers with the learned potential PET-MAD (279 atoms): 5,493 s on 16 vCPUs (AMD EPYC).", "anneals by molecular dynamics, and relaxations with a learned potential, and not DFT (198 atoms): 154 s on one shared H100.", "relaxations with a learned potential, and not DFT (198 atoms): 2 s on one shared H100.", "rev-vdW-DF2 relaxation of a slab in our DFT code, 4 runs (198 atoms): 214 to 551 s each on 16 vCPUs (AMD EPYC).", "rev-vdW-DF2 single point on a slab in our DFT code, with a search for lower electronic states, 3 runs (198 atoms): 85 to 1,160 s each on 16 vCPUs (AMD EPYC).", "a search for a fragment's poses with the learned potential PET-MAD (152 atoms): 424 s on 16 vCPUs (AMD EPYC).", "a search for a step's saddles with the learned potential PET-MAD, 2 runs (152 to 206 atoms): 3,496 to 5,483 s each on 16 vCPUs (AMD EPYC, Intel Xeon).", "a search for a fragment's poses among spectators with the learned potential PET-MAD (206 atoms): 901 s on 16 vCPUs (AMD EPYC).", "rev-vdW-DF2 search for a saddle and its ends in our DFT code, with the learned potential PET-MAD choosing the steps (206 atoms): 4,782 s on 16 vCPUs (Intel Xeon).", "r²SCAN+rVV10 single point on a slab in our DFT code, with a search for lower electronic states (198 atoms): 479 s on 16 vCPUs (Intel Xeon).", "optB88-vdW single point on a slab in our DFT code, with a search for lower electronic states (198 atoms): 148 s on 16 vCPUs (AMD EPYC).", "RPBE single point on a slab in our DFT code, with a search for lower electronic states (198 atoms): 284 s on 16 vCPUs (Intel Xeon).", "rev-vdW-DF2 single point on a slab in our DFT code, with a search for lower electronic states (206 atoms): 401 s on 32 vCPUs (AMD EPYC).", "r²SCAN+rVV10 single point on a slab in our DFT code, with a search for lower electronic states (206 atoms): 220 s on 32 vCPUs (AMD EPYC).", "optB88-vdW single point on a slab in our DFT code, with a search for lower electronic states (206 atoms): 65 s on 32 vCPUs (AMD EPYC).", "RPBE single point on a slab in our DFT code, with a search for lower electronic states (206 atoms): 53 s on 32 vCPUs (AMD EPYC).", "rev-vdW-DF2 force constants of an adsorbate by finite differences in our DFT code, 2 runs (206 atoms): 638 to 1,193 s each on 16 vCPUs (AMD EPYC)."]}